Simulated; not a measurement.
{"material": "amorphous GeO₂", "defect": "H in place of O", "method": "These results are calculated by density functional theory, in the hybrid HSE06 unless a key names another functional. The film is modelled by 6 periodic cells, with no surface, which were chosen from 11 for a low energy and a wide gap. First the learned potential PET-MAD-S 1.6 quenched them from the melt at about 60 K/ps, with springs to keep hot anions from pairing. r²SCAN then aged each by keeping whichever of over 100 local disturbances lowered it, and r²SCAN+rVV10 relaxed it to zero stress. Plain r²SCAN then relaxed its atoms once more. Each site is a random O atom of a cell. The film only relaxes about the defect, and isn't melted or annealed with it, so an impurity that was there during growth may be bonded otherwise. Our plane-wave PAW DFT code relaxed each charge at fixed volume and spin, first in r²SCAN (500 eV) from distorted starts and from the neighbouring charges' structures, and then in HSE06 (450 eV) from the best of those, at the k-point (¼, ¼, ¼), with Γ too for the band edges. Spin–orbit coupling and zero-point motion are left out. Charged cells have Kumagai and Oba's correction, and vertical levels that of Gake et al., both in our own code, with the film's dielectric constants from perturbation theory in r²SCAN, at Γ in one to three of its cells.", "known_error": "In our tests, mostly on vacancies, H and main-group guests in oxides and nitrides, a site's thermodynamic level in HSE06 moved by 0.05 eV in VASP at the same structures (root mean square), by 0.2 in a cell four times as large, and by 0.2 with 60% more starts, which moved a mean of six sites by 0.1. Most hardly moved, and a few by 1 eV or more. Those starts moved HSE06's vertical levels by 0.4 eV, and formation energies in both HSE06 and r²SCAN by 0.2, apart from two sites in Si₃N₄. Where we compared them, HSE06's gaps of such cells lay from about 1.5 eV under measured ones (SiO₂ and AlN) to about 1 over (Nb₂O₅), so whether a level near an edge is in a real film's gap isn't settled.", "check_against_measurements": "In HSE06, eleven vertical levels in amorphous oxides were 0.9 eV from measured absorption, photoemission and detrapping energies (root mean square), which misses our bar of 0.6, though an absorption also has the attraction that these leave out. The error in a change was 1.2 eV, against 2.1 for predicting none. HSE06's thermodynamic levels in two silicate glasses failed against redox potentials in melts: under 80% of pairs were in order, and changes were worse than predicting none. A melt compensates each charge and these cells don't, and the errors follow the defect's charge, by about 1 eV for each unit.", "definitions": "A level is the Fermi level at which two relaxed charges are equal in energy, whatever barrier lies between them. A vertical level keeps the atoms of its first charge, and has no attraction between electron and hole. Each method's edges are its own highest filled and lowest empty levels of the same cell with nothing added. They can be tail states, and they and the film's own traps can lie on the miscoordinated atoms that a fast quench leaves. U is the level at which a charge gains an electron less that at which it loses one. It is given only at sites where every carrier is on or beside the defect, so its mean needn't be the difference of the mean levels. A carrier counts as spread if under about half of it lies in a sphere of 15 atoms' volume. So small a cell can't hold a shallow, hydrogen-like state. A state with no unpaired electron is spin-restricted. Each method has its own state of each charge, which is the lowest that it found, except that one with a spread carrier has to be 0.7 eV lower to count, and one with a carrier trapped elsewhere 0.5 eV. Charges that weren't tried can be lower, as the film itself can trap further carriers. A bond is any contact within 0.45 Å of the covalent radii's sum that no third atom bridges at over 80°. Formation energies have the Fermi level at the method's own valence edge, and exchange atoms with H₂ molecules and O₂ molecules. They leave out what the glass itself gained, where undoing the defect shows a gain.", "charges_tried": ["+1", "0", "−1"], "sites": 6, "levels": [{"charges": "+1/0", "above_valence_edge_in_hse06_ev": {"mean": 3.8, "standard_deviation": 0.55, "sites": 6}, "below_conduction_edge_in_hse06_ev": {"mean": 1.42, "standard_deviation": 0.54, "sites": 6}, "above_valence_edge_by_site_in_hse06_ev": [4.47, 3.05, 4.35, 3.81, 3.75, 3.37], "above_valence_edge_in_r2scan_ev": {"mean": 2.82, "standard_deviation": 0.5, "sites": 6}, "notes_on_hse06": ["At all 6 sites the spin changes on the atoms beside the H, and hardly on the H itself."]}, {"charges": "0/−1", "above_valence_edge_in_hse06_ev": {"mean": 3.89, "standard_deviation": 0.15, "sites": 6}, "below_conduction_edge_in_hse06_ev": {"mean": 1.33, "standard_deviation": 0.13, "sites": 6}, "above_valence_edge_by_site_in_hse06_ev": [4.0, 3.91, 3.71, 3.7, 4.05, 3.98], "above_valence_edge_in_r2scan_ev": {"mean": 2.97, "standard_deviation": 0.14, "sites": 6}, "notes_on_hse06": ["At all 6 sites the spin changes on the atoms beside the H, and hardly on the H itself."]}, {"charges": "+1/−1", "above_valence_edge_in_hse06_ev": {"mean": 3.85, "standard_deviation": 0.27, "sites": 6}, "below_conduction_edge_in_hse06_ev": {"mean": 1.38, "standard_deviation": 0.26, "sites": 6}, "above_valence_edge_by_site_in_hse06_ev": [4.23, 3.48, 4.03, 3.76, 3.9, 3.68], "above_valence_edge_in_r2scan_ev": {"mean": 2.9, "standard_deviation": 0.24, "sites": 6}}], "vertical_levels": [{"from_charge": "+1", "to_charge": "0", "above_valence_edge_in_hse06_ev": {"mean": 4.53, "sites": 1}, "below_conduction_edge_in_hse06_ev": {"mean": 0.78, "sites": 1}, "above_valence_edge_by_site_in_hse06_ev": [null, 4.53, null, null, null, null], "notes_on_hse06": ["At 5 of the 6 sites there is no value, as a carrier lay away from the defect, the orbital nearest the gap wasn't the defect's, the changed state wasn't found on it, or a calculation failed. The mean leaves such sites out."]}, {"from_charge": "0", "to_charge": "+1", "above_valence_edge_in_hse06_ev": {"mean": 1.29, "standard_deviation": 0.17, "sites": 6}, "below_conduction_edge_in_hse06_ev": {"mean": 3.93, "standard_deviation": 0.24, "sites": 6}, "above_valence_edge_by_site_in_hse06_ev": [1.17, 1.22, 1.59, 1.14, 1.24, 1.39]}, {"from_charge": "0", "to_charge": "−1", "above_valence_edge_in_hse06_ev": {"mean": 5.32, "standard_deviation": 0.11, "sites": 6}, "below_conduction_edge_in_hse06_ev": {"mean": -0.1, "standard_deviation": 0.15, "sites": 6}, "above_valence_edge_by_site_in_hse06_ev": [5.38, 5.22, 5.45, 5.15, 5.37, 5.37], "notes_on_hse06": ["At 4 of the 6 sites it lies within the conduction band."]}, {"from_charge": "−1", "to_charge": "0", "above_valence_edge_in_hse06_ev": {"mean": 2.59, "standard_deviation": 0.14, "sites": 5}, "below_conduction_edge_in_hse06_ev": {"mean": 2.65, "standard_deviation": 0.15, "sites": 5}, "above_valence_edge_by_site_in_hse06_ev": [2.62, 2.61, null, 2.37, 2.76, 2.6], "notes_on_hse06": ["At 1 of the 6 sites there is no value, as a carrier lay away from the defect, the orbital nearest the gap wasn't the defect's, the changed state wasn't found on it, or a calculation failed. The mean leaves such sites out."]}], "u_by_charge_in_hse06_ev": {"0": {"mean": 0.09, "standard_deviation": 0.6, "sites": 6}}, "states_in_hse06": [{"charge": "+1", "sites_where_it_is_the_lowest_of_the_charges_tried_somewhere_in_the_gap": 6, "sites_by_unpaired_electrons": {"0": 6}, "bonds_of_the_added_H": {"Ge": {"mean_number": 1.0, "mean_length_angstrom": 1.59}, "O": {"mean_number": 0.2, "mean_length_angstrom": 0.99}}, "formation_energy_in_hse06_ev": {"mean": 0.11, "standard_deviation": 0.58, "sites": 6}, "formation_energy_in_r2scan_ev": {"mean": 1.09, "standard_deviation": 0.54, "sites": 6}}, {"charge": "0", "sites_by_where_its_carriers_lie": {"on or beside the defect": 6}, "sites_where_it_is_the_lowest_of_the_charges_tried_somewhere_in_the_gap": 3, "sites_by_unpaired_electrons": {"1": 6}, "sites_by_element_with_most_spin": {"Ge": 6}, "spin_on_the_added_H_where_the_state_has_unpaired_electrons": {"mean": 0.08, "standard_deviation": 0.02, "sites": 6}, "bonds_of_the_added_H": {"Ge": {"mean_number": 1.0, "mean_length_angstrom": 1.52}}, "formation_energy_in_hse06_ev": {"mean": 3.91, "standard_deviation": 0.27, "sites": 6}, "formation_energy_in_r2scan_ev": {"mean": 3.91, "standard_deviation": 0.26, "sites": 6}}, {"charge": "−1", "sites_by_where_its_carriers_lie": {"on or beside the defect": 6}, "sites_where_it_is_the_lowest_of_the_charges_tried_somewhere_in_the_gap": 6, "sites_by_unpaired_electrons": {"0": 6}, "bonds_of_the_added_H": {"Ge": {"mean_number": 1.0, "mean_length_angstrom": 1.5}}, "formation_energy_in_hse06_ev": {"mean": 7.8, "standard_deviation": 0.2, "sites": 6}, "formation_energy_in_r2scan_ev": {"mean": 6.88, "standard_deviation": 0.2, "sites": 6}}], "film": {"cells": 6, "atoms_in_a_cell": {"Ge": 36, "O": 72}, "atoms_of_all_its_cells_by_number_of_bonds_in_r2scan": {"Ge": {"4": 215, "5": 1}, "O": {"2": 431, "3": 1}}, "density_in_r2scan_rvv10_g_per_cm3": 3.62, "static_dielectric_constant_in_r2scan": 5.36, "electronic_dielectric_constant_in_r2scan": 2.6, "gap_in_hse06_ev": 5.22, "gap_in_r2scan_ev": 3.94, "cells_found_to_trap_one_hole_stably_with_nothing_added_in_hse06": "6 of 6", "level_of_that_hole_above_valence_edge_in_hse06_ev": {"mean": 0.5, "standard_deviation": 0.11, "sites": 6}, "cells_found_to_trap_one_electron_stably_with_nothing_added_in_hse06": "1 of 6"}, "run_times": ["a batch of r²SCAN relaxations in our DFT code, 113 runs (108 atoms): 17 to 1,035 s each on 16 vCPUs (AMD EPYC, Intel Xeon).", "a batch of r²SCAN single points in our DFT code, 6 runs (108 atoms): 11 to 20 s each on 16 vCPUs (AMD EPYC).", "a batch of HSE06 relaxations in our DFT code, 32 runs (2 to 108 atoms): 13 to 826 s each on 16 vCPUs (AMD EPYC).", "a batch of HSE06 single points in our DFT code, 12 runs (108 atoms): 38 to 919 s each on 16 vCPUs (AMD EPYC)."]}